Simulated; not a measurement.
{"formula": "CaTiTaIr2", "space_group": "I-4m2", "property": "electric field gradients and quadrupole couplings", "method": {"name": "r²SCAN", "program": "dft", "known_error": "These runs use's own PAW data, which differ from the ground state's."}, "notes": ["The gradients are for atoms at rest. Vzz is the tensor's principal value of largest size. A coupling is the size of eQVzz/h, for the isotope's tabulated quadrupole moment Q (Stone, IAEA, INDC(NDS)-0833, 2021).", "Spin–orbit coupling is left out, which can move the gradients at and beside Ta and Ir. In our tests it moved some heavy elements' by next to nothing, and Bi's in Bi₂Se₃ by over half."], "caution": "Some of these results are doubtful; see the notes after them.", "structure": {"cell": {"a": 4.343, "c": 10.599}, "sites": [["Ca", "2a", 0, 0, 0], ["Ti", "2c", 0, 0.5, 0.25], ["Ta", "2d", 0, 0.5, 0.75], ["Ir", "4e", 0, 0, 0.3782]], "relaxed_in": "r²SCAN", "starting_structure": "a calculated one from the Open Quantum Materials Database"}, "values": {"sites": {"Ca": {"Vzz_1e21_V_per_m2": 1.84, "asymmetry": 0.0, "isotope": "43Ca", "quadrupole_coupling_size_MHz": 1.82, "highest_NQR_line_MHz": 0.389}, "Ti": {"Vzz_1e21_V_per_m2": 4.63, "asymmetry": 0.0, "isotope": "49Ti", "quadrupole_coupling_size_MHz": 27.7, "highest_NQR_line_MHz": 5.93}, "Ta": {"Vzz_1e21_V_per_m2": 21.9, "asymmetry": 0.0, "isotope": "181Ta", "quadrupole_coupling_size_MHz": 1680, "highest_NQR_line_MHz": 360}, "Ir": {"Vzz_1e21_V_per_m2": -25.9, "asymmetry": 0.22, "Vzz_axis": "along c (towards a neighbouring Ir)", "isotope": "191Ir", "quadrupole_coupling_size_MHz": 512, "highest_NQR_line_MHz": 258}}}, "ground_state": {"method": "r²SCAN", "program": "dft", "energy_above_hull_meV_per_atom": 0, "magnetic_order": "none"}, "notes_on_the_results": {"notes": ["By Löwdin's projections in the DFT code, Ir's d orbitals hold 7.97 electrons, and dxy + dx²−y² − (dxz + dyz)/2 − dz² is +0.03, with z along the axis of Vzz. These counts move charge from anions to cations, so they compare only between sites with like neighbours, and to about 0.03 electron. A positive imbalance makes Vzz more positive, but uneven p orbitals, which aren't counted, often outweigh it.", "The gradient at Ir is less sure than the known error says.", "At Ca, Ti and Ta, a coarser mesh of k-points may change the gradient by up to a quarter, or by 0.04 × 10²¹ V/m² where it is small."]}, "run_times": {"this_property": ["r²SCAN single point with electric field gradients (5 atoms, 4,000 k-points): 56 s on 4 vCPUs (Intel Xeon).", "r²SCAN single point with electric field gradients on a coarser k-mesh as a check (5 atoms, 1,944 k-points): 71 s on 4 vCPUs (Intel Xeon).", "r²SCAN single point (5 atoms, 864 k-points): 19 s on 4 vCPUs (AMD EPYC).", "Together these used 9.7 vCPU-minutes."]}}